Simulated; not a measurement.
{"formula": "Ba2InAlSe5", "space_group": "Cmc2_1", "property": "surface energy and band edges", "of": {"face": "(1 0 0)", "termination": "Ba2InAlSe5, with Ba2InAlSe5 at 2.05 Å beneath it as cut"}, "method": {"name": "r²SCAN+rVV10 on a slab, with HSE06 for the band edges that are marked so", "program": "dft", "known_error": "In our tests on ten faces, ionisation energies were on average 0.4 eV off in HSE06 and 0.8 in r²SCAN, and up to 1.1 and 1.7 too low (MgO), and seven faces' affinities 0.3 and 0.4 eV off on average, and up to 0.9 and 1.2; the surface energy is untested."}, "notes": ["The band edges are the crystal's own, and leave out the face's states in the gap.", "The cut breaks 9.6 Ba–Se (3.21 to 3.55 Å), 3.2 In–Se (2.73 to 2.84 Å) and 1.6 Al–Se (2.46 Å) bonds per nm², for the two new faces together.", "The slab is bare and stoichiometric. A learned potential (PET-OMat) chose its cut and starting positions, from which r²SCAN+rVV10 relaxed it, with its middle held. A reconstruction may have been missed.", "The remaining notes are on the crystal's structure and ground state.", "The gap in r²SCAN+rVV10 is typically 20 to 30% too narrow, by our tests."], "structure": {"cell": {"a": 4.104, "b": 19.364, "c": 12.904}, "sites": [["Ba", "4a", 0, 0.1153, 0], ["Ba", "4a", 0, 0.1228, 0.3786], ["In", "4a", 0, 0.2214, 0.659], ["Al", "4a", 0, 0.436, 0.2401], ["Se", "4a", 0, 0.0472, 0.638], ["Se", "4a", 0, 0.2855, 0.0193], ["Se", "4a", 0, 0.3163, 0.2999], ["Se", "4a", 0, 0.3543, 0.6879], ["Se", "4a", 0, 0.4957, 0.3986]], "relaxed_in": "r²SCAN+rVV10", "starting_structure": "a calculated one from the Alexandria database", "slab": {"atoms": 162, "thickness_A": 18.5, "surface_cell": {"a": 12.9, "b": 19.36, "gamma": 90.0}}}, "values": {"surface_energy_J_per_m2": 0.64, "ionisation_energy_eV": 4.97, "electron_affinity_eV": 3.38, "ionisation_energy_hse06_eV": 5.26, "electron_affinity_hse06_eV": 3.22, "gap_at_face_eV": 1.39, "filled_surface_states_above_valence_top_eV": 0.21, "tensile_surface_stress_averaged_over_directions_N_per_m": 0.1, "outer_atoms_move_out_from_slab_middle_A": {"Ba": {"least": -0.11, "greatest": 0.04}, "In": -0.61, "Al": -0.58, "Se": {"least": -0.44, "greatest": 0.55}}}, "ground_state": {"method": "r²SCAN+rVV10", "program": "dft", "energy_above_hull_meV_per_atom": 35, "magnetic_order": "none"}, "run_times": {"this_property": ["The learned potential PET-OMat, first guess at the structure, which DFT may not use (18 atoms): 11 s on 4 vCPUs (AMD EPYC).", "The learned potential PET-OMat, screening and relaxations of candidate slabs, 5 runs (at most 128 atoms): from 46 s (1 face) to 5.0 min (14 faces) on 16 vCPUs, summing to 11 min.", "r²SCAN+rVV10 relaxation in a fixed cell, 8 runs (cell with vacuum): from 46 s (36 atoms, 8 k-points, 7 steps) to 4.0 min (108 atoms, 2 k-points, 7 steps) on 16 vCPUs, summing to 16 min.", "r²SCAN+rVV10 single point, 17 runs: from 16 s (36 atoms, 8 k-points, cell with vacuum) to 6.3 min (36 atoms, 84 k-points, cell with vacuum) on 16 vCPUs, summing to 22 min.", "r²SCAN+rVV10 single point, 5 runs: from 21 s (18 atoms, 28 k-points) to 44 s (18 atoms, 48 k-points) on 4 vCPUs (Intel Xeon), summing to 2.8 min.", "r²SCAN+rVV10 single point with band energies, 4 runs (cell with vacuum): from 2.1 min (54 atoms, 21 k-points, bands at 21 k-points) to 20 min (162 atoms, 4 k-points, bands at 9 k-points) on 16 vCPUs, summing to 29 min.", "r²SCAN+rVV10 single point with band energies, 2 runs (18 atoms, 20 k-points, bands at 1 k-point): 23 s each on 4 vCPUs (Intel Xeon).", "HSE06 single point with band energies (18 atoms, 20 k-points, bands at 2 k-points): 43 s on 16 vCPUs (AMD EPYC).", "HSE06 single point, 4 runs (cell with vacuum): from 1.9 min (36 atoms, 3 k-points) to 2.2 min (54 atoms, 2 k-points) on 16 vCPUs, summing to 8.3 min.", "Together these used 23 vCPU-hours.", "These runs were for 6 cuts of its faces together."]}}